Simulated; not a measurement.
{"material": "Mo(110) on Zr-ended ZrB₂(0001) (aluminium diboride structure)", "family": "metal films on borides", "design": {"metal": "Mo(110)", "substrate": "ZrB2(0001):Zr"}, "interface": "Mo(110) on Zr-ended ZrB₂(0001) (aluminium diboride structure)", "metal_structure": "bcc", "model": "A clean film on a clean face, at 0 K. It is strained to a common cell with at least six of its atoms to a layer, and never to a smaller one or a multiple of that, even where the two lattices match, so it usually meets the face at many different sites. The work of adhesion is the work to part them, or twice the metal's surface energy if that is less. The contact angle follows from it by the Young–Dupré equation.", "method": "r²SCAN+rVV10 with PAW at 450 eV, in the DFT code. The learned potential PET-MAD searched for the face's reconstruction and the film's placing, and DFT relaxed the lowest that it found, with the ceramic's lower half held and the film's outer layers rigid. There is no dipole correction. Each material's crystal and surface energy, and an insulator's band edges, were calculated once beforehand, and aren't among this design's timed runs.", "check_against_measurements": {"summary": "The work of adhesion was compared with published wetting, mostly read at second hand (Samsonov 1973, Passerone 2006 and 2007, and others). Nearly all is of liquid drops, whose works were divided by 0.78, the median ratio of the liquids' measured tensions to the calculated surface energies. On 18 pairs, changes were 1.21 J/m² off, against 1.36 for predicting none. All 18 were calculated to wet fully, though 13 were measured at over 90°, perhaps on oxidised faces. Each value is then twice the metal's surface energy, whatever the substrate. With one disputed pair, Cu on TiB₂, the method is no better than predicting no change. The height is unchecked. Those pairs are all on TiB₂, ZrB₂ and HfB₂, so the other borides are unchecked, as are films of Sb, Bi and compounds.", "properties": {"work of adhesion": {"bar": "missed, with an error in a change of 1.21 J/m² where at most 0.45 was allowed, and 55% of signs right where 80% were needed", "least_change_taken_as_resolved": "1.3 J/m²"}}}, "work_of_adhesion_J_per_m2": 4.67, "work_to_part_J_per_m2": 4.67, "work_to_part_before_sides_relax_J_per_m2": 4.83, "work_to_part_by_PET_MAD_J_per_m2": 4.22, "given_back_as_sides_relax_J_per_m2": {"film": 0.12, "ceramic": 0.03}, "contact_angle_degrees": 67, "metal_surface_energy_J_per_m2": 3.37, "ceramic_surface_energy_mean_of_both_faces_J_per_m2": 4.35, "first_layer_above_highest_ceramic_atom_angstrom": 2.57, "first_layer_to_nearest_ceramic_atom": {"Mo–B": {"least_angstrom": 4.33, "mean_angstrom": 4.41, "film_atoms": 6, "film_atoms_near_the_least": 6, "near_means_within_angstrom": 0.35}, "Mo–Zr": {"least_angstrom": 2.72, "mean_angstrom": 2.89, "film_atoms": 6, "film_atoms_near_the_least": 6, "near_means_within_angstrom": 0.35}}, "in_the_top_angstrom_of_a_cell_of_the_bare_face": "1 Zr", "area_angstrom2": 43.3, "film_principal_strains": [0.0273, 0.0065], "angle_as_laid_between_film_shortest_in_plane_bond_and_face_shortest_repeat_degrees": 19.1, "k_mesh": [5, 3, 1], "structure_relaxed_by_PET_MAD": {"cell_angstrom": [[-0.0, 5.48, 0.0], [-7.91, -2.74, 0.0], [0.0, 0.0, 28.975]], "elements": ["B", "B", "B", "B", "B", "B", "B", "B", "B", "B", "Zr", "Zr", "Zr", "Zr", "Zr", "B", "B", "B", "B", "B", "B", "B", "B", "B", "B", "Zr", "Zr", "Zr", "Zr", "Zr", "B", "B", "B", "B", "B", "B", "B", "B", "B", "B", "Zr", "Zr", "Zr", "Zr", "Zr", "Mo", "Mo", "Mo", "Mo", "Mo", "Mo", "Mo", "Mo", "Mo", "Mo", "Mo", "Mo", "Mo", "Mo", "Mo", "Mo", "Mo", "Mo", "Mo", "Mo", "Mo", "Mo", "Mo", "Mo"], "positions_angstrom": [[-6.327, 1.827, 5.5], [-3.163, 1.827, 5.5], [-4.745, -0.913, 5.5], [-7.909, -0.913, 5.5], [-1.581, 4.567, 5.5], [-4.747, 0.914, 5.5], [-1.583, 0.914, 5.5], [-3.165, 3.654, 5.5], [-6.328, -1.826, 5.5], [-0.001, 3.654, 5.5], [-6.328, 0.0, 7.142], [-3.164, 0.0, 7.142], [-4.746, 2.74, 7.142], [-7.91, -2.74, 7.142], [-1.582, 2.74, 7.142], [-6.328, 1.827, 8.954], [-3.164, 1.827, 8.954], [-4.746, -0.913, 8.954], [0.0, 1.827, 8.954], [-1.582, 4.567, 8.954], [-4.746, 0.913, 8.954], [-1.582, 0.913, 8.954], [-3.164, 3.653, 8.954], [-6.328, -1.827, 8.954], [0.0, 3.653, 8.954], [-6.327, 0.002, 10.735], [-3.165, -0.0, 10.735], [-4.746, 2.741, 10.731], [0.0, 0.002, 10.728], [-1.581, 2.74, 10.728], [-6.322, 1.837, 12.508], [-3.166, 1.817, 12.508], [-4.751, -0.909, 12.513], [-7.914, -0.909, 12.507], [-1.575, 4.561, 12.511], [-4.739, 0.913, 12.513], [-1.575, 0.911, 12.506], [-3.168, 3.645, 12.507], [-6.324, -1.814, 12.508], [-0.005, 3.661, 12.511], [-6.366, 0.053, 14.253], [-3.119, -0.046, 14.25], [-4.746, 2.745, 14.269], [0.038, 0.023, 14.272], [-1.616, 2.715, 14.27], [-11.29, 0.48, 16.842], [-8.717, 1.351, 16.807], [-14.054, -0.529, 16.841], [-11.433, 3.297, 16.895], [-8.715, 4.089, 16.815], [-13.924, 2.134, 16.896], [-12.682, 1.325, 19.025], [-10.042, 2.271, 19.053], [-7.434, 3.145, 19.027], [-12.67, -1.38, 19.023], [-10.009, -0.457, 19.022], [-7.397, 0.418, 19.054], [-11.357, 0.428, 21.252], [-8.72, 1.342, 21.252], [-13.993, -0.485, 21.252], [-11.357, 3.168, 21.252], [-8.72, 4.082, 21.252], [-13.993, 2.255, 21.252], [-12.675, 1.342, 23.475], [-10.038, 2.255, 23.475], [-7.402, 3.168, 23.475], [-12.675, -1.398, 23.475], [-10.038, -0.485, 23.475], [-7.402, 0.428, 23.475]]}, "structure_relaxed_by_DFT": {"cell_angstrom": [[-0.0, 5.48, 0.0], [-7.91, -2.74, 0.0], [0.0, 0.0, 28.975]], "elements": ["B", "B", "B", "B", "B", "B", "B", "B", "B", "B", "Zr", "Zr", "Zr", "Zr", "Zr", "B", "B", "B", "B", "B", "B", "B", "B", "B", "B", "Zr", "Zr", "Zr", "Zr", "Zr", "B", "B", "B", "B", "B", "B", "B", "B", "B", "B", "Zr", "Zr", "Zr", "Zr", "Zr", "Mo", "Mo", "Mo", "Mo", "Mo", "Mo", "Mo", "Mo", "Mo", "Mo", "Mo", "Mo", "Mo", "Mo", "Mo", "Mo", "Mo", "Mo", "Mo", "Mo", "Mo", "Mo", "Mo", "Mo"], "positions_angstrom": [[-6.327, 1.827, 5.5], [-3.163, 1.827, 5.5], [-4.745, -0.913, 5.5], [-7.909, -0.913, 5.5], [-1.581, 4.567, 5.5], [-4.747, 0.914, 5.5], [-1.583, 0.914, 5.5], [-3.165, 3.654, 5.5], [-6.328, -1.826, 5.5], [-0.001, 3.654, 5.5], [-6.328, 0.0, 7.142], [-3.164, 0.0, 7.142], [-4.746, 2.74, 7.142], [-7.91, -2.74, 7.142], [-1.582, 2.74, 7.142], [-6.328, 1.827, 8.954], [-3.164, 1.827, 8.954], [-4.746, -0.913, 8.954], [0.0, 1.827, 8.954], [-1.582, 4.567, 8.954], [-4.746, 0.913, 8.954], [-1.582, 0.913, 8.954], [-3.164, 3.653, 8.954], [-6.328, -1.827, 8.954], [0.0, 3.653, 8.954], [-6.328, 0.001, 10.738], [-3.163, -0.002, 10.738], [-4.746, 2.74, 10.735], [0.002, 0.001, 10.73], [-1.584, 2.739, 10.73], [-6.324, 1.838, 12.504], [-3.166, 1.817, 12.509], [-4.75, -0.91, 12.518], [-7.915, -0.91, 12.504], [-1.577, 4.561, 12.51], [-4.741, 0.91, 12.518], [-1.576, 0.909, 12.504], [-3.168, 3.642, 12.504], [-6.326, -1.817, 12.509], [-0.005, 3.658, 12.51], [-6.372, 0.048, 14.227], [-3.117, -0.049, 14.227], [-4.748, 2.741, 14.239], [0.029, 0.024, 14.241], [-1.611, 2.714, 14.238], [-11.301, 0.501, 16.813], [-8.719, 1.352, 16.77], [-14.043, -0.548, 16.812], [-11.404, 3.294, 16.857], [-8.72, 4.089, 16.785], [-13.953, 2.137, 16.856], [-12.684, 1.345, 18.984], [-10.036, 2.275, 19.01], [-7.417, 3.154, 18.986], [-12.665, -1.393, 18.983], [-10.022, -0.46, 18.985], [-7.402, 0.42, 19.011], [-11.356, 0.433, 21.181], [-8.72, 1.347, 21.181], [-13.993, -0.48, 21.181], [-11.356, 3.173, 21.181], [-8.72, 4.087, 21.181], [-13.993, 2.26, 21.181], [-12.674, 1.347, 23.404], [-10.038, 2.26, 23.404], [-7.401, 3.173, 23.404], [-12.674, -1.393, 23.404], [-10.038, -0.48, 23.404], [-7.401, 0.433, 23.404]]}, "run_times": ["search of a film's placings with PET-MAD (69 atoms): 28 s on 16 vCPUs (AMD EPYC).", "r²SCAN+rVV10 relaxation of a slab, 5 runs (24 to 69 atoms): 19 to 111 s each on 16 vCPUs (AMD EPYC)."]}